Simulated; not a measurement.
{"title": "Electromigration: the electrons' wind on Al as it jumps into a vacancy of Cu3Al", "method": "Plane-wave PAW DFT, at 570 eV with a Fermi–Dirac smearing of 0.1 eV and no spin–orbit coupling, in a cell of 128 sites at the cold lattice. r²SCAN relaxed this named jump's ends, from shaken starts, and its path, by a nudged elastic band of five images that also tried three routes to the side, and searched its start and top for lower electronic states. Other routes through the crystal weren't searched here. On a spline through that band, and with no further relaxation, 13 images (half of them by symmetry) gave self-consistent Hamiltonians on 4×4×4 k-points, which the program projected on s, p and d orbitals on 2×2×2. The highest energy is that of a parabola through the top three. The wind is from our own script, and not from that program. It sets each Hamiltonian into the infinite crystal, solves for the scattered waves at the Fermi level (broadened by 0.06 eV) to all orders, fills them as a current would with one relaxation time for all, and sums their work on the atom and its yielding neighbours. Between images it interpolates the Hamiltonians by a cubic, and takes more points of that wherever the force peaks. PBEsol, RPBE and LAK take the same path, scaled to each one's own volume of the crystal, and start from the same spin state. This is a jump in the bulk, whereas atoms in a thin line mostly move along its boundaries and faces. LAK's energies aren't given.", "our tests": "From cells of 64 sites to ones of 108 or 125, r²SCAN's K changed by 1 to 11% for the own atoms of Al, Cu and Mo, by 9 µΩ·cm (over half of a value near zero) for Rh's, and by 40% for Ni in NiAl. From about 100 sites to twice as many, it changed by 7% for that jump and by 4% for one of Al in CuAl2. Twice as many images changed it by 2% or less for Mn in Cu and Nb in Al3Nb, by 3 and 12 µΩ·cm (17% and nearly all, of values near zero) for Ir in IrAl and Rh in RhSi, and by 6 to 48% for Co in Cu, Rh, Ir, W and Co2Si, whose electronic state seems to switch on the way. A band of 11 images changed it by at most 5% in five crooked jumps, and twice the broadening raised Mo's by 11%. On unrelaxed jumps in PBEsol, a rough second route through the program's own linear response gave the force at the top within about 15% in Cu and Al and 35% in Mo. The single relaxation time is untested, and matters most where electrons and holes nearly cancel.", "lab check": "This method missed its lab check. Against 14 firmly measured effective charges times resistivities, nearly all in noble or simple metals, the main method had the wrong sign in 1 (sodium, whose cold cell distorted), and erred by a factor of 1.7 on average, with a wrong sign counted as tenfold. Against 14 less certain ones it had the wrong sign in 4, and the factor was 3.3. In transition metals its sign was wrong in 3 of 4. Most measurements include the direct force, and laboratories differ severalfold. We found none for Ru, Mo, Rh, Ir, W or a compound.", "host": {"formula": "Cu3Al", "structure": "space group Pmmn", "space group": "Pmmn (59)", "a, b and c in r²SCAN, Å": [4.187, 5.14, 4.477]}, "jump": {"sites": "from the Al site to another", "length, Å": 3.63, "in units of a, b and c": [-0.5, -0.5, -0.33], "its path, in r²SCAN": "With its copies this jump leads only within layers. By itself it then carries matter only that way, so K along the jump needn't be that of the drift."}, "result": {"about": "K is the current's work over the whole jump, divided by the jump's length, the charge e and the current density. It's negative where the atom is pushed along the electrons' flow, towards the anode, and K over the metal's resistivity is the wind's part of this jump's effective charge Z*. The field's direct force isn't in it. An element's measured Z* combines all the jumps that carry it through the crystal, and a solute's also has the flow of vacancies around it.", "the wind's coefficient K, in µΩ·cm, for a current along the jump": {"r²SCAN": -81, "PBEsol": -71, "RPBE": -88, "LAK": -102}, "K with the Fermi level 0.05 eV lower and higher, in r²SCAN": [-78, -83], "direction": "As calculated, with the current along the jump, the wind pushes it along the electrons' flow in each method, and their range is 36% of their mean.", "K for other currents, over the jump's length in their direction, in r²SCAN": {"along a": -46, "along b": -99, "along c": -96}, "the size of its mean force at 10 MA/cm², in r²SCAN, eV/µm": 0.081, "the highest energy over the start, with no current, eV": {"r²SCAN": 3.15, "PBEsol": 3.12, "RPBE": 2.71}, "rates": {"about": "The common logarithm of (kT/h) exp(−E/kT), per second, for this jump once the vacancy is there, with the highest energy as E. The prefactor is assumed, so it may be a power of ten or two off. In our tests, larger cells changed such barriers by up to 7%, or by up to about 2.5 powers of ten at 105 °C.", "105 °C": {"r²SCAN": -29.1, "PBEsol": -28.7, "RPBE": -23.2}, "400 °C": {"r²SCAN": -10.4, "PBEsol": -10.2, "RPBE": -7.1}}}, "along the path, in r²SCAN": {"the atom's progress along the jump at each image, Å": [0.02, 0.22, 0.46, 0.76, 1.09, 1.45, 1.81, 2.18, 2.54, 2.87, 3.17, 3.4, 3.61], "energy at each image, eV": [0.0, 0.2, 0.72, 1.47, 2.28, 2.91, 3.15, 2.91, 2.28, 1.47, 0.72, 0.2, 0.0], "K in each stretch between images, µΩ·cm": [-31, -39, -56, -82, -114, -126, -127, -114, -82, -57, -39, -31], "its nearest atoms in r²SCAN, Å": {"at the start": ["1 Cu at 2.55", "2 Cu at 2.56", "3 Cu at 2.57", "5 Cu at 2.58", "1 Cu at 2.59"], "at the top": ["4 Cu at 2.23"]}, "the whole defect's resistivity, µΩ·cm per at.%": {"by our script, with Ziman's formula, along the jump": {"at the start": 7.47, "at the middle image": 12.3}, "at the start, as a mean over directions": {"by that formula": 7.43, "by the program's own solver, in r²SCAN": 6.91}}}, "series": ["The electrons' wind on the host atoms in conductors for wiring"], "structures, in r²SCAN": {"crystal": {"primitive vectors, Å": [[-4.1871, 0.0, 0.0], [0.0, 0.0, -4.4774], [0.0, -5.1395, 0.0]], "atoms, Å": ["Al 0 0 -1.4999", "Al -2.0935 -2.5698 -2.9775", "Cu 0 -2.5698 -1.4883", "Cu -2.0935 0 -2.9892", "Cu 0 -3.8501 -3.7419", "Cu 0 -1.2894 -3.7419", "Cu -2.0935 -3.8592 -0.7356", "Cu -2.0935 -1.2803 -0.7356"], "supercell, in primitive vectors": [[-2, 2, 0], [-2, -2, 0], [2, 0, 2]]}, "the jump's two sites, Å": [[0.0, 0.0, -1.4999], [-2.0935, -2.5698, -2.9775]], "the atom and its nearest at the start, from its first site": ["Al -0.008 -0.015 -0.006", "Cu -0.029 -2.57 -0.002", "Cu -2.093 -0.055 -1.485", "Cu -2.094 -1.294 0.737", "Cu -0.022 -1.304 -2.232", "Cu -2.094 1.279 0.767", "Cu 2.097 -0.001 -1.488", "Cu 2.098 -1.284 0.767", "Cu -0.004 -1.293 2.232", "Cu 0.001 2.563 0.01", "Cu -0.006 1.276 -2.238", "Cu 2.091 1.275 0.761", "Cu -0.003 1.287 2.232", "Al 2.084 -2.574 -1.473", "Al -2.094 2.553 -1.475", "Al 2.094 2.567 -1.482", "Cu -2.094 0.001 2.985", "Cu 2.093 -0.004 2.988", "Al -4.18 -0.015 -0.006", "Al 4.189 0.002 0.003"], "the atom and its nearest at the top, from its first site": ["Al -1.047 -1.285 -0.739", "Cu 0.292 -1.361 -2.521", "Cu -2.385 -1.209 1.043", "Cu 0.322 -2.831 0.107", "Cu -2.416 0.262 -1.584", "Cu -0.077 1.151 -2.153", "Cu -2.017 -3.721 0.676", "Cu -2.037 -1.29 -3.567", "Cu -0.056 -1.28 2.09", "Cu -2.056 1.239 0.728", "Cu -0.038 -3.809 -2.206", "Cu 2.11 -0.018 -1.48", "Cu -4.204 -2.552 0.003", "Cu -4.226 -1.285 -2.235", "Cu 2.132 -1.285 0.758", "Al 2.197 -2.58 -1.483", "Al -4.29 0.01 0.005", "Cu 0 2.526 0.008", "Cu -2.094 -5.096 -1.486", "Cu -2.084 -3.832 -3.685", "Cu -0.009 1.262 2.207"]}, "run_times": ["r²SCAN relaxation of the perfect crystal (8 atoms): 49 s on 8 vCPUs (AMD EPYC).", "r²SCAN relaxations and nudged elastic band in the DFT code (127 atoms): 7,262 s on 16 vCPUs (Intel Xeon 6975P-C).", "r²SCAN single points along a jump, with their models in local orbitals, in the DFT code (127 atoms): 4,087 s on 32 vCPUs (Intel Xeon).", "PBEsol stresses of the perfect crystal, for its volume, in the DFT code (8 atoms): 100 s on 8 vCPUs (AMD EPYC).", "PBEsol single points along a jump, with their models in local orbitals, in the DFT code (127 atoms): 2,928 s on 32 vCPUs (Intel Xeon).", "RPBE stresses of the perfect crystal, for its volume, in the DFT code (8 atoms): 96 s on 8 vCPUs (AMD EPYC).", "RPBE single points along a jump, with their models in local orbitals, in the DFT code (127 atoms): 1,898 s on 32 vCPUs (Intel Xeon).", "LAK stresses of the perfect crystal, for its volume, in the DFT code (8 atoms): 55 s on 8 vCPUs (AMD EPYC).", "LAK single points along a jump, with their models in local orbitals, in the DFT code (127 atoms): 3,517 s on 32 vCPUs (AMD EPYC 9755).", "r²SCAN residual resistivity in the DFT code (127 atoms): 1,027 s on 16 vCPUs (AMD EPYC 9755)."]}